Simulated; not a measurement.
{"formula": "PdTe0.5Sb0.5", "space_group": "P6_3/mmc", "property": "random alloy", "of": {"alloy": "PdTe1-xSbx", "x": 0.5}, "method": {"name": "r²SCAN on a special quasirandom cell of 64 atoms, at 0 K and without the entropy of mixing", "program": "The DFT code, and icet 4.0 for the arrangement", "known_error": "We have no test on such alloys, and in our tests on eight alloys of two metals, the mixing energy missed the measured or fitted one by 17 meV per atom on average, and by 48 in Cu–Au."}, "notes": ["Neither end member was found to have moments, and the cell was calculated without spin.", "The distances are means over each shared site's 6 nearest atoms."], "structure": {"cell": {"a": 4.156, "c": 5.681}, "sites": [["Pd", "2a", 0, 0, 0], [{"Te": 0.5, "Sb": 0.5}, "2c", "1/3", "2/3", 0.25]], "relaxed_in": "r²SCAN", "starting_structure": "one between the relaxed PdTe and PdSb, both begun in the structure of PdTe, which is a measured one from the Crystallography Open Database"}, "values": {"mixing_energy_meV_per_atom": 0.6, "interaction_parameter_eV_per_shared_site": 0.005, "formation_energy_eV_per_atom": -0.389, "density_g_per_cm3": 9.03, "volume_Å3_per_atom": 21.24, "volume_above_vegards_law_percent": 0.3, "mean_nearest_neighbour_distances_Å": {"Pd–Te": 2.81, "Pd–Sb": 2.77}}, "ground_state": {"method": "r²SCAN", "program": "dft", "energy_above_hull_meV_per_atom": 16}, "notes_on_the_results": {"notes": ["Among measured and predicted phases the hull is of Pd2SbTe2 (P6_3/mmc) and Pd2Sb (Cmc2_1), and lies 15 meV per atom below the end members in this structure, from which the mixing energy is taken.", "The mixing energy takes the end members on the cell's own k-points, and would be 0.6 meV per atom with them on their usual meshes. In our tests on small cells of metals, the k-points left errors of up to 4 meV per atom in the mixing energy.", "The structure is the supercell's average, in PdTe's symmetry, and the atoms lie up to 0.10 Å from its sites. A learned potential took the relaxation's first steps, and DFT finished it.", "The formation energy is relative to fcc Pd (ferromagnetic in r²SCAN, unlike the real metal; the moments lower that metal by about 10 meV per Pd atom), trigonal Te and rhombohedral Sb.", "Another structure of this formula, one from the Materials Project in space group P-6m2, lies 8 meV per atom below the crystal. That structure has a formation energy of −0.398 eV per atom and 21.2 Å³ per atom, and is listed with 4 atoms in its primitive cell. On its own mesh of k-points, that structure's gap is zero in r²SCAN."]}, "run_times": {"this_property": ["r²SCAN single point, 4 runs (4 atoms): from 3 s (486 k-points, light settings) to 6 s (486 k-points, spin-polarised, light settings) on 4 vCPUs, summing to 18 s.", "r²SCAN relaxation, 2 runs (4 atoms, 4 steps): 4 s (567 k-points) and 21 s (3,072 k-points) on 4 vCPUs.", "r²SCAN single point with band energies (4 atoms, 700 k-points, bands at 218 k-points): 25 s on 4 vCPUs (Intel Xeon Platinum 8259CL).", "r²SCAN single point with density of states (4 atoms, 1,960 k-points): 7 s on 4 vCPUs (AMD EPYC 9R45).", "r²SCAN+SOC single point with density of states (4 atoms, 1,960 k-points): 9 s on 16 vCPUs (AMD EPYC).", "The learned potential PET-MAD, first guess at the structure, which DFT may not use (4 atoms): 11 s on 4 vCPUs (Intel Xeon).", "r²SCAN single point, 4 runs (4 atoms): from 8 s (144 k-points, spin-polarised) to 12 s (567 k-points, spin-polarised, light settings) on 4 vCPUs (Intel Xeon), summing to 38 s.", "r²SCAN single point, 3 runs: from 15 s (4 atoms, 1,280 k-points) to 7.1 min (64 atoms, 80 k-points) on 16 vCPUs, summing to 7.7 min.", "r²SCAN relaxation (4 atoms, 567 k-points, 5 steps): 12 s on 4 vCPUs (Intel Xeon).", "r²SCAN relaxation, 2 runs (4 steps): 12 s (4 atoms, 3,072 k-points) and 2.8 min (64 atoms, 36 k-points) on 16 vCPUs.", "r²SCAN single point with band energies (4 atoms, 700 k-points, bands at 218 k-points): 11 s on 4 vCPUs (Intel Xeon).", "The learned potential PET-MAD, relaxations of the shaken end members, with the choice of their supercell (64 atoms): 37 s on 4 vCPUs (Intel Xeon).", "icet and the learned potential PET-MAD, search for a special quasirandom structure, and its relaxation to start DFT from (64 atoms): 32 s on 4 vCPUs (Intel Xeon).", "Together these used 3.1 vCPU-hours.", "Of these, the runs added for a random alloy's supercell (methods run: r²SCAN, a learned potential) used 3.1 vCPU-hours.", "A calculation may also rest on runs that weren't added for it.", "Its runs, timed or not, include those on its pure end members."]}}